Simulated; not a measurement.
{"material": "amorphous SiO₂/largely crystalline HfO₂ with an oxide layer of 75% Sn and 25% Al", "family": "dipole layers between amorphous silica and largely crystalline hafnia", "design": {"dopant": "Sn", "codopant": "Al", "share": 25}, "added_cations_1e14_per_cm2": {"Al": 1.81, "Sn": 5.44}, "method": "Learned potentials made this structure. NEP89 quenched the two films, and PET-MAD relaxed them, and then, with every mass set to 25 u, melted the middle of the stack at 5000 K, held it at 3200 K for 4.5 ps, cooled it to 1400 K in 9 ps and then to 100 K, and relaxed it. r²SCAN at 500 eV (PAW, Γ point, dipole correction) then relaxed it for up to 12 steps, towards 0.12 eV/Å. Atoms tagged 0 stayed where the potentials put them, and those tagged 2 moved as one body. The undoped stacks' and crystalline oxides' values were calculated beforehand in the DFT code, with the same PAW files. A threshold shift is the vacuum step of a blank, which is the same stack with a layer of HfO₂, less this stack's.", "check_against_measurements": "This method missed its check: for six elements, differences between mean shifts were 0.32 V off, where 0.25 was allowed and predicting no change gives 0.44. That supports a large change's direction, and not its size. The other quantities are unchecked. Measured with Al alone, in other stacks: +40 mV for each 10¹⁴/cm² (Suarez-Segovia et al., IEEE Electron Device Letters), and +0.12 V for 0.56 nm of its oxide (Zheng et al., IEEE Transactions on Electron Devices, 2022). No measured shift was compared for Sn.", "limits": "There is no silicon channel, gate metal or fixed charge, and the layer was put at the interface by hand. The potentials have no explicit long-range electrostatics. PET-MAD's energies favour large dipoles more than r²SCAN's do, so it probably exaggerates differences between layers. The slab's free faces can set its gap. The melt's height is fixed by an assumed volume for each oxide, which the added thickness mostly repeats.", "note": "This is one small glass. Its step scatters from glass to glass by 0.6 to 1.2 V, depending on the layer, so only the mean of many is a prediction. A state's shares are as the DFT code divides it among the atoms, and another division would give other shares.", "zero_of_the_shifts": "The blank only adds HfO₂ to HfO₂, which should shift nothing, yet its vacuum step lies 0.26 ± 0.05 V from that of the stack with no layer, for an unknown cause. So the zero of these shifts is unsure by about that much, and those from the blank were mostly more negative than the measured ones.", "threshold_shift_of_all_cells_V": {"mean": 0.015, "standard_error": 0.067, "cells": 117, "mean_from_the_stack_with_no_layer": 0.282}, "r2SCAN": {"vacuum_step_hafnia_less_silica_eV": -2.433, "slab_gap_eV": 3.344, "highest_filled_state_shares": {"O": 0.96, "Si": 0.01, "Hf": 0.02, "Sn": 0.01, "Al": 0.01}, "lowest_empty_state_shares": {"O": 0.59, "Si": 0.01, "Hf": 0.11, "Sn": 0.28, "Al": 0.02}, "threshold_shift_V": 1.342, "largest_force_left_eV_per_angstrom": 0.06, "dopants": {"Al": {"effective_coordination_number": 3.96, "oxygen_bond_angstrom": 1.778, "share_of_its_oxygens_on_Si": 0.12, "share_of_its_oxygens_on_Hf": 0.88}, "Sn": {"effective_coordination_number": 4.98, "oxygen_bond_angstrom": 2.031, "share_of_its_oxygens_on_Si": 0.15, "share_of_its_oxygens_on_Hf": 0.88}}, "Si_O_Si_bridges": 45, "oxygens_on_one_Si": 6, "O_O_bonds": 0}, "structure_from_the_learned_potentials": {"cell_angstrom": [10.5, 10.5, 29.0], "elements": "O O O Si O O Si Si O O O O O O Si O O Si Si O O O Si O O Si Si Si Si O O O Si Si O O O O O O O O O Si O Si O O O O O O Si Si Si O Si O Si O Si O O Si O Si Si O O O O O O O Hf Hf O O O Hf O O O Hf O Hf Hf O O O O Hf O Hf O O Hf O Hf O Hf O O Hf O Hf O O O O O O Hf O O O O Hf Hf Hf O O O O O Hf O Hf O O O Hf Hf Hf O O Hf O Hf O O O O O O O Sn Sn O O Al O Sn O O O O Al Sn Sn O O O O O O Sn", "tags": "01010100010011000111100111110000001010000111001100110011100000001111001121211112211112222111111121111222212212222111221122211112121121122122112111111111111111111111111", "positions_angstrom": [[1.491, 1.993, 8.717], [2.052, 4.148, 10.2], [9.067, 2.102, 5.211], [4.724, 8.626, 11.352], [9.126, 8.83, 7.368], [2.382, 5.842, 12.173], [10.117, 4.784, 8.092], [3.852, 3.66, 6.38], [1.049, 8.034, 7.435], [5.561, 8.55, 9.895], [8.272, 7.332, 5.368], [5.706, 0.946, 7.938], [7.028, 2.206, 9.659], [0.427, 10.171, 8.548], [5.2, 6.271, 6.994], [8.322, 10.027, 5.173], [3.523, 3.583, 7.94], [0.812, 0.784, 9.6], [1.559, 4.513, 11.718], [0.001, 4.874, 11.985], [5.43, 8.08, 12.7], [2.605, 4.09, 5.467], [10.39, 8.672, 8.371], [1.903, 0.207, 10.658], [8.666, 6.571, 11.329], [7.148, 2.601, 11.248], [8.658, 0.21, 10.988], [9.186, 5.04, 11.09], [1.323, 4.971, 5.842], [8.034, 4.657, 5.564], [4.728, 7.453, 5.988], [4.507, 6.543, 8.442], [7.152, 0.854, 8.689], [3.943, 8.838, 6.284], [3.404, 7.943, 10.51], [4.949, 4.838, 6.29], [9.835, 4.793, 9.631], [9.481, 3.463, 7.388], [6.614, 1.457, 5.492], [8.233, 0.871, 7.47], [0.058, 4.29, 5.102], [7.732, 10.254, 9.714], [5.809, 2.934, 12.096], [4.219, 7.994, 9.094], [1.112, 4.947, 7.47], [1.286, 8.006, 5.823], [9.965, 1.062, 10.47], [3.611, 2.088, 10.314], [4.82, 10.1, 5.858], [6.773, 6.34, 7.255], [8.066, 3.94, 11.353], [9.002, 9.303, 11.717], [9.26, 3.594, 5.771], [5.319, 1.043, 6.347], [2.707, 2.993, 9.247], [2.765, 8.418, 12.898], [3.238, 0.846, 11.306], [9.29, 6.03, 7.453], [9.034, 8.709, 5.744], [0.013, 8.662, 5.094], [8.076, 6.075, 6.372], [2.578, 8.879, 5.434], [1.52, 6.485, 5.345], [8.101, 0.973, 5.847], [5.964, 9.903, 17.593], [1.769, 7.133, 12.947], [9.649, 7.874, 11.3], [10.162, 7.935, 9.758], [3.565, 8.89, 7.863], [4.25, 2.17, 5.951], [4.41, 10.243, 11.529], [7.864, 1.272, 11.918], [6.983, 5.438, 23.199], [3.424, 5.186, 18.044], [4.271, 5.676, 23.299], [4.34, 9.914, 19.438], [6.013, 0.436, 19.943], [1.976, 3.959, 19.809], [8.17, 7.564, 18.638], [4.388, 1.773, 23.338], [8.295, 0.324, 23.341], [4.701, 7.944, 18.917], [8.383, 1.354, 20.899], [9.726, 8.892, 19.361], [4.295, 2.486, 17.334], [7.053, 7.366, 22.513], [1.489, 3.632, 21.73], [5.35, 7.388, 23.732], [0.069, 3.556, 23.318], [6.724, 2.116, 17.443], [8.516, 10.098, 18.443], [3.319, 5.408, 15.892], [1.414, 1.884, 18.165], [2.152, 2.638, 14.47], [3.391, 10.333, 17.699], [1.566, 9.437, 15.225], [9.646, 9.146, 23.134], [2.54, 6.626, 20.278], [4.386, 6.007, 19.597], [0.409, 9.16, 17.517], [7.638, 1.205, 18.915], [8.112, 8.124, 23.906], [8.398, 6.249, 21.368], [9.261, 5.175, 22.893], [5.778, 2.022, 21.906], [3.283, 2.662, 18.977], [2.802, 2.182, 22.257], [4.981, 5.463, 21.484], [9.422, 2.167, 18.376], [2.417, 5.088, 22.736], [3.066, 0.065, 23.498], [8.57, 9.079, 21.424], [6.473, 3.944, 21.751], [0.565, 1.617, 15.668], [3.34, 9.376, 21.172], [3.167, 1.056, 20.073], [10.344, 6.835, 23.379], [4.261, 9.002, 22.968], [8.099, 5.576, 15.522], [5.099, 0.836, 16.363], [4.718, 3.723, 23.813], [5.579, 0.083, 23.459], [8.106, 3.363, 22.797], [1.703, 3.95, 16.007], [10.472, 7.019, 19.549], [8.553, 5.619, 19.25], [3.718, 3.927, 14.366], [9.472, 1.868, 22.676], [4.895, 3.775, 19.64], [0.293, 0.418, 23.286], [6.208, 5.99, 18.751], [5.986, 3.974, 17.816], [6.915, 0.183, 21.833], [1.376, 5.751, 18.798], [0.404, 2.005, 21.102], [2.964, 7.416, 23.194], [1.775, 0.286, 21.765], [9.339, 4.044, 15.399], [1.381, 6.893, 21.987], [5.886, 8.837, 21.565], [0.524, 10.35, 19.957], [0.162, 5.17, 21.338], [0.923, 8.862, 22.102], [7.512, 4.017, 20.028], [7.82, 4.879, 17.394], [6.626, 7.418, 15.785], [3.171, 9.924, 14.06], [5.679, 3.578, 13.985], [9.336, 7.109, 15.655], [1.681, 3.252, 12.698], [5.399, 7.904, 14.498], [2.889, 1.082, 12.928], [10.391, 3.215, 16.807], [6.937, 5.065, 13.998], [10.229, 4.71, 18.293], [5.295, 4.736, 16.176], [5.847, 1.856, 14.881], [0.173, 1.492, 19.404], [6.427, 7.934, 17.709], [0.626, 7.764, 15.91], [3.122, 1.025, 15.438], [4.907, 9.603, 14.962], [1.484, 6.624, 14.468], [4.059, 6.965, 15.067], [1.762, 6.628, 17.062], [0.376, 7.654, 12.306], [1.6, 0.238, 16.828]]}, "structure_after_r2SCAN": {"cell_angstrom": [10.5, 10.5, 29.0], "elements": "O O O Si O O Si Si O O O O O O Si O O Si Si O O O Si O O Si Si Si Si O O O Si Si O O O O O O O O O Si O Si O O O O O O Si Si Si O Si O Si O Si O O Si O Si Si O O O O O O O Hf Hf O O O Hf O O O Hf O Hf Hf O O O O Hf O Hf O O Hf O Hf O Hf O O Hf O Hf O O O O O O Hf O O O O Hf Hf Hf O O O O O Hf O Hf O O O Hf Hf Hf O O Hf O Hf O O O O O O O Sn Sn O O Al O Sn O O O O Al Sn Sn O O O O O O Sn", "tags": "01010100010011000111100111110000001010000111001100110011100000001111001121211112211112222111111121111222212212222111221122211112121121122122112111111111111111111111111", "positions_angstrom": [[1.491, 1.993, 8.717], [2.066, 4.188, 10.127], [9.067, 2.102, 5.211], [4.867, 8.691, 11.237], [9.126, 8.83, 7.368], [2.494, 5.931, 12.016], [10.117, 4.784, 8.092], [3.852, 3.66, 6.38], [1.049, 8.034, 7.435], [5.64, 8.609, 9.755], [8.272, 7.332, 5.368], [5.706, 0.946, 7.938], [7.065, 2.226, 9.632], [0.417, 10.174, 8.555], [5.2, 6.271, 6.994], [8.322, 10.027, 5.173], [3.523, 3.583, 7.94], [0.846, 0.775, 9.597], [1.651, 4.593, 11.644], [0.107, 4.942, 11.99], [5.653, 8.153, 12.537], [2.605, 4.09, 5.467], [10.39, 8.672, 8.371], [1.992, 0.206, 10.606], [8.769, 6.608, 11.41], [7.22, 2.645, 11.206], [8.7, 0.238, 10.996], [9.277, 5.08, 11.108], [1.323, 4.971, 5.842], [8.034, 4.657, 5.564], [4.728, 7.453, 5.988], [4.507, 6.543, 8.442], [7.152, 0.854, 8.689], [3.943, 8.838, 6.284], [3.519, 7.99, 10.49], [4.949, 4.838, 6.29], [9.891, 4.855, 9.637], [9.481, 3.463, 7.388], [6.614, 1.457, 5.492], [8.233, 0.871, 7.47], [0.058, 4.29, 5.102], [7.768, 10.279, 9.729], [5.892, 3.082, 12.017], [4.266, 8.009, 9.048], [1.112, 4.947, 7.47], [1.286, 8.006, 5.823], [10.031, 1.064, 10.511], [3.666, 2.133, 10.242], [4.82, 10.1, 5.858], [6.773, 6.34, 7.255], [8.206, 3.93, 11.335], [9.055, 9.334, 11.738], [9.26, 3.594, 5.771], [5.319, 1.043, 6.347], [2.704, 3.006, 9.214], [2.969, 8.511, 12.8], [3.328, 0.881, 11.206], [9.29, 6.03, 7.453], [9.034, 8.709, 5.744], [0.013, 8.662, 5.094], [8.076, 6.075, 6.372], [2.578, 8.879, 5.434], [1.52, 6.485, 5.345], [8.101, 0.973, 5.847], [6.362, 10.073, 17.353], [1.966, 7.236, 12.819], [9.74, 7.919, 11.323], [10.198, 7.946, 9.77], [3.565, 8.89, 7.863], [4.25, 2.17, 5.951], [4.535, 10.306, 11.446], [7.89, 1.305, 11.905], [7.426, 5.66, 22.977], [3.816, 5.387, 17.802], [4.714, 5.897, 23.077], [4.77, 10.098, 19.232], [6.448, 0.638, 19.716], [2.395, 4.164, 19.582], [8.517, 7.802, 18.43], [4.831, 1.994, 23.117], [8.738, 0.546, 23.119], [5.112, 8.128, 18.735], [8.825, 1.585, 20.679], [10.1, 9.103, 19.158], [4.689, 2.638, 17.126], [7.496, 7.588, 22.291], [1.932, 3.853, 21.508], [5.793, 7.61, 23.51], [0.512, 3.778, 23.096], [7.134, 2.339, 17.225], [8.93, 10.346, 18.237], [3.577, 5.614, 15.684], [1.83, 2.037, 18.0], [2.462, 2.754, 14.326], [3.766, 10.459, 17.522], [1.916, 9.598, 15.09], [10.089, 9.368, 22.912], [2.931, 6.836, 20.04], [4.77, 6.18, 19.373], [0.779, 9.337, 17.352], [8.048, 1.448, 18.702], [8.555, 8.346, 23.684], [8.841, 6.47, 21.146], [9.704, 5.397, 22.671], [6.222, 2.244, 21.684], [3.681, 2.839, 18.759], [3.245, 2.404, 22.035], [5.425, 5.684, 21.262], [9.838, 2.388, 18.181], [2.86, 5.31, 22.514], [3.509, 0.286, 23.276], [9.014, 9.301, 21.202], [6.916, 4.166, 21.529], [0.904, 1.763, 15.536], [3.773, 9.573, 20.961], [3.614, 1.25, 19.871], [10.788, 7.057, 23.157], [4.704, 9.224, 22.746], [8.484, 5.76, 15.256], [5.482, 1.005, 16.123], [5.162, 3.945, 23.591], [6.022, 0.305, 23.237], [8.549, 3.584, 22.575], [2.036, 4.094, 15.894], [10.816, 7.21, 19.3], [8.919, 5.841, 18.995], [3.94, 4.136, 14.154], [9.916, 2.089, 22.454], [5.286, 3.989, 19.394], [0.737, 0.64, 23.064], [6.577, 6.178, 18.481], [6.338, 4.168, 17.543], [7.358, 0.404, 21.611], [1.73, 5.935, 18.606], [0.846, 2.227, 20.884], [3.408, 7.638, 22.972], [2.218, 0.508, 21.543], [9.717, 4.227, 15.16], [1.824, 7.115, 21.765], [6.329, 9.058, 21.344], [0.921, 10.551, 19.765], [0.614, 5.395, 21.114], [1.366, 9.084, 21.88], [7.923, 4.235, 19.799], [8.177, 5.092, 17.122], [6.988, 7.584, 15.557], [3.488, 10.027, 13.904], [5.928, 3.832, 13.872], [9.675, 7.327, 15.449], [1.836, 3.332, 12.607], [5.732, 8.059, 14.322], [3.028, 1.16, 12.822], [10.723, 3.404, 16.602], [7.281, 5.24, 13.774], [10.576, 4.912, 18.077], [5.614, 4.854, 15.872], [6.186, 2.073, 14.688], [0.567, 1.681, 19.211], [6.786, 8.112, 17.468], [0.957, 7.955, 15.754], [3.488, 1.169, 15.28], [5.262, 9.776, 14.734], [1.803, 6.717, 14.362], [4.384, 7.198, 14.978], [2.107, 6.828, 16.891], [0.523, 7.758, 12.287], [1.981, 0.406, 16.681]]}, "run_times": ["melt and quench of 2 cells with the learned potential PET-MAD, 64 runs (167 atoms): 3,048 to 6,376 s each on 4 vCPUs (AMD EPYC, Intel Xeon).", "r²SCAN relaxation, 128 runs (167 atoms): 121 to 1,069 s each on 16 vCPUs (AMD EPYC, Intel Xeon).", "HSE06 single point, 2 runs (167 atoms): 649 to 962 s each on 16 vCPUs (Intel Xeon)."]}